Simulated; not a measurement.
{"material": "Sn(100) on MgSiN₂(100) (β-NaFeO₂ structure)", "family": "metal films on covalent crystals", "design": {"metal": "Sn(100)", "substrate": "MgSiN2(100)"}, "interface": "Sn(100) on MgSiN₂(100) (β-NaFeO₂ structure)", "metal_structure": "β-tin", "model": "A clean film on a clean face, at 0 K. It is strained to a common cell with at least six of its atoms to a layer, and never to a smaller one or a multiple of that, even where the two lattices match, so it usually meets the face at many different sites. The work of adhesion is the work to part them, or twice the metal's surface energy if that is less. The contact angle follows from it by the Young–Dupré equation.", "method": "r²SCAN+rVV10 with PAW at 450 eV, in the DFT code. The learned potential PET-MAD searched for the face's reconstruction and the film's placing, and DFT relaxed the lowest that it found, with the ceramic's lower half held and the film's outer layers rigid. There is no dipole correction. Each material's crystal and surface energy, and an insulator's band edges, were calculated once beforehand, and aren't among this design's timed runs.", "check_against_measurements": {"summary": "This method failed its check. The work of adhesion was compared with published wetting, mostly read at second hand. Nearly all is of liquid drops, whose works were divided by 0.78, the median ratio of the liquids' measured tensions to the calculated surface energies. On 27 pairs, changes were 0.65 J/m² off, where 0.45 was allowed and predicting none gives 0.61, and the values were 0.7 J/m² too high on average, perhaps because the measured faces were oxidised. Changes of metal on one crystal were 0.44 off, against 0.70, and changes of crystal 0.92, against 0.36. The angle was not scored, and the height and the barrier are unchecked. Only six of the listed crystals were compared, and no film of Sb, Bi or a compound.", "properties": {}}, "warnings": ["To fit the cell, the film is strained by over 7% in one direction, far more than a thick film would hold. The work to part is that strained film's, while the metal's surface energy, which sets the contact angle and caps the work of adhesion, is the unstrained one."], "caution": "Some of these results are doubtful; see the notes after them.", "work_of_adhesion_J_per_m2": 1.19, "work_to_part_J_per_m2": 1.21, "work_to_part_before_sides_relax_J_per_m2": 1.99, "work_to_part_by_PET_MAD_J_per_m2": 0.93, "given_back_as_sides_relax_J_per_m2": {"film": 0.27, "ceramic": 0.52}, "contact_angle_degrees": 0, "metal_surface_energy_J_per_m2": 0.59, "ceramic_surface_energy_mean_of_both_faces_J_per_m2": 2.28, "first_layer_above_highest_ceramic_atom_angstrom": 2.33, "first_layer_to_nearest_ceramic_atom": {"Sn–N": {"least_angstrom": 2.16, "mean_angstrom": 2.88, "film_atoms": 10, "film_atoms_near_the_least": 5, "near_means_within_angstrom": 0.35}, "Sn–Mg": {"least_angstrom": 2.99, "mean_angstrom": 3.34, "film_atoms": 10, "film_atoms_near_the_least": 6, "near_means_within_angstrom": 0.35}, "Sn–Si": {"least_angstrom": 2.74, "mean_angstrom": 3.32, "film_atoms": 10, "film_atoms_near_the_least": 4, "near_means_within_angstrom": 0.35}}, "in_the_top_angstrom_of_a_cell_of_the_bare_face": "3 N, 2 Mg and 2 Si", "area_angstrom2": 96.2, "film_principal_strains": [0.0823, -0.0392], "angle_as_laid_between_film_shortest_in_plane_bond_and_face_shortest_repeat_degrees": 45.2, "k_mesh": [4, 2, 1], "electron_barrier_with_HSE06_edges_eV": 3.05, "ceramic_HSE06_gap_on_its_mesh_eV": 5.58, "barrier_range_over_the_middle_atoms_eV": 0.59, "barrier_definition": "The bulk's HSE06 conduction edge, lined up on the electrostatic potential at the slab's middle atoms, less the slab's r²SCAN+rVV10 Fermi level. The range is the span of those atoms' line-ups. That span is between single sites of a thin, relaxed slab, and isn't the mean's error. In 173 test designs the innermost atoms alone moved the mean by at most about 0.25 eV.", "bulk_HSE06_and_r2SCAN_edges_seconds_on_16_CPUs": 57, "crystals": ["MgSiN₂ is indexed in Pna21, with a = 5.263 Å, b = 6.444 Å, c = 4.979 Å, as DFT relaxed it. It started from the Materials Project's entry mp-3677, which PET-MAD relaxed first."], "structure_relaxed_by_PET_MAD": {"cell_angstrom": [[-6.444, 0.0, 0.0], [0.0, -14.936, 0.0], [0.0, 0.0, 31.289]], "elements": ["N", "N", "N", "Mg", "Mg", "Mg", "Si", "Si", "Si", "N", "N", "N", "N", "N", "N", "Si", "Si", "Si", "Mg", "Mg", "Mg", "N", "N", "N", "N", "N", "N", "Mg", "Mg", "Mg", "Si", "Si", "Si", "N", "N", "N", "N", "N", "N", "Si", "Si", "Si", "Mg", "Mg", "Mg", "N", "N", "N", "N", "N", "N", "Mg", "Mg", "Mg", "Si", "Si", "Si", "N", "N", "N", "N", "N", "N", "Si", "Si", "Si", "Mg", "Mg", "Mg", "N", "N", "N", "N", "N", "N", "Mg", "Mg", "Mg", "Si", "Si", "Si", "N", "N", "N", "N", "N", "N", "Si", "Si", "Si", "Mg", "Mg", "Mg", "N", "N", "N", "Sn", "Sn", "Sn", "Sn", "Sn", "Sn", "Sn", "Sn", "Sn", "Sn", "Sn", "Sn", "Sn", "Sn", "Sn", "Sn", "Sn", "Sn", "Sn", "Sn", "Sn", "Sn", "Sn", "Sn", "Sn", "Sn", "Sn", "Sn", "Sn", "Sn", "Sn", "Sn", "Sn", "Sn", "Sn", "Sn", "Sn", "Sn", "Sn", "Sn"], "positions_angstrom": [[-5.499, -5.445, 5.5], [-5.499, -0.466, 5.5], [-5.499, -10.423, 5.5], [-5.625, -7.455, 5.537], [-5.625, -2.476, 5.537], [-5.625, -12.433, 5.537], [-2.481, -7.356, 6.056], [-2.481, -2.378, 6.056], [-2.481, -12.335, 6.056], [-2.608, -5.739, 5.852], [-2.608, -0.76, 5.852], [-2.608, -10.718, 5.852], [-3.867, -8.244, 6.28], [-3.867, -3.265, 6.28], [-3.867, -13.222, 6.28], [-4.124, -10.002, 6.349], [-4.124, -5.024, 6.349], [-4.124, -0.045, 6.349], [-0.771, -5.037, 6.391], [-0.771, -0.059, 6.391], [-0.771, -10.016, 6.391], [-0.985, -7.933, 6.592], [-0.985, -2.954, 6.592], [-0.985, -12.912, 6.592], [-4.21, -5.403, 8.116], [-4.21, -0.424, 8.116], [-4.21, -10.381, 8.116], [-4.063, -7.519, 8.281], [-4.063, -2.541, 8.281], [-4.063, -12.498, 8.281], [-0.795, -7.452, 8.318], [-0.795, -2.474, 8.318], [-0.795, -12.431, 8.318], [-0.62, -5.734, 8.411], [-0.62, -0.756, 8.411], [-0.62, -10.713, 8.411], [-5.841, -8.23, 8.925], [-5.841, -3.252, 8.925], [-5.841, -13.209, 8.925], [-5.635, -9.957, 9.025], [-5.635, -4.978, 9.025], [-5.635, -14.935, 9.025], [-2.43, -5.038, 9.099], [-2.43, -0.06, 9.099], [-2.43, -10.017, 9.099], [-2.22, -7.914, 9.228], [-2.22, -2.935, 9.228], [-2.22, -12.893, 9.228], [-5.456, -5.417, 10.743], [-5.46, -0.434, 10.722], [-5.454, -10.393, 10.732], [-5.665, -7.521, 10.863], [-5.669, -2.558, 10.877], [-5.663, -12.491, 10.857], [-2.409, -7.47, 10.941], [-2.435, -2.481, 10.905], [-2.411, -12.437, 10.94], [-2.61, -5.747, 11.052], [-2.627, -0.75, 11.026], [-2.6, -10.712, 11.049], [-3.845, -8.223, 11.56], [-3.844, -3.249, 11.536], [-3.847, -13.191, 11.557], [-4.03, -9.95, 11.648], [-4.03, -4.972, 11.666], [-4.045, -14.92, 11.631], [-0.815, -5.027, 11.754], [-0.816, -0.047, 11.684], [-0.796, -10.033, 11.771], [-0.988, -7.914, 11.908], [-1.033, -2.919, 11.822], [-0.988, -12.867, 11.911], [-4.214, -5.416, 13.396], [-4.238, -0.433, 13.328], [-4.227, -10.41, 13.344], [-4.042, -7.508, 13.515], [-4.014, -2.535, 13.489], [-4.073, -12.523, 13.53], [-0.865, -7.476, 13.618], [-0.848, -2.481, 13.507], [-0.856, -12.478, 13.641], [-0.655, -5.744, 13.741], [-0.666, -0.743, 13.614], [-0.608, -10.743, 13.77], [-5.857, -8.227, 14.297], [-5.84, -3.222, 13.99], [-5.873, -13.268, 14.318], [-5.614, -9.95, 14.275], [-5.675, -4.884, 14.193], [-5.674, -14.996, 14.21], [-2.438, -4.95, 14.506], [-2.46, -14.991, 14.332], [-2.451, -10.049, 14.46], [-2.296, -7.95, 14.456], [-2.24, -2.88, 14.452], [-2.308, -12.911, 14.468], [-5.79, -13.262, 16.697], [-7.611, -10.34, 17.29], [-5.345, -16.376, 16.607], [-9.022, -19.667, 17.686], [-8.882, -22.583, 16.58], [-8.536, -17.028, 16.493], [-8.898, -12.996, 16.645], [-5.447, -19.521, 16.918], [-5.71, -22.567, 16.632], [-4.612, -25.402, 16.814], [-9.35, -13.462, 19.934], [-4.293, -10.62, 19.831], [-8.084, -16.336, 19.992], [-6.719, -19.564, 19.754], [-5.627, -22.391, 19.946], [-6.406, -12.819, 20.005], [-7.807, -24.525, 20.041], [-5.199, -15.595, 19.481], [-10.385, -18.288, 20.153], [-9.128, -21.803, 19.99], [-6.117, -13.527, 22.855], [-7.406, -10.54, 22.855], [-4.828, -16.514, 22.855], [-9.984, -19.502, 22.855], [-8.695, -22.489, 22.855], [-8.373, -15.768, 22.855], [-9.662, -12.78, 22.855], [-7.084, -18.755, 22.855], [-5.795, -21.742, 22.855], [-4.506, -24.729, 22.855], [-9.339, -13.527, 25.789], [-4.184, -10.54, 25.789], [-8.05, -16.514, 25.789], [-6.762, -19.502, 25.789], [-5.473, -22.489, 25.789], [-6.44, -12.78, 25.789], [-7.728, -24.729, 25.789], [-5.151, -15.768, 25.789], [-10.306, -18.755, 25.789], [-9.017, -21.742, 25.789]]}, "structure_relaxed_by_DFT": {"cell_angstrom": [[-6.444, 0.0, 0.0], [0.0, -14.936, 0.0], [0.0, 0.0, 31.289]], "elements": ["N", "N", "N", "Mg", "Mg", "Mg", "Si", "Si", "Si", "N", "N", "N", "N", "N", "N", "Si", "Si", "Si", "Mg", "Mg", "Mg", "N", "N", "N", "N", "N", "N", "Mg", "Mg", "Mg", "Si", "Si", "Si", "N", "N", "N", "N", "N", "N", "Si", "Si", "Si", "Mg", "Mg", "Mg", "N", "N", "N", "N", "N", "N", "Mg", "Mg", "Mg", "Si", "Si", "Si", "N", "N", "N", "N", "N", "N", "Si", "Si", "Si", "Mg", "Mg", "Mg", "N", "N", "N", "N", "N", "N", "Mg", "Mg", "Mg", "Si", "Si", "Si", "N", "N", "N", "N", "N", "N", "Si", "Si", "Si", "Mg", "Mg", "Mg", "N", "N", "N", "Sn", "Sn", "Sn", "Sn", "Sn", "Sn", "Sn", "Sn", "Sn", "Sn", "Sn", "Sn", "Sn", "Sn", "Sn", "Sn", "Sn", "Sn", "Sn", "Sn", "Sn", "Sn", "Sn", "Sn", "Sn", "Sn", "Sn", "Sn", "Sn", "Sn", "Sn", "Sn", "Sn", "Sn", "Sn", "Sn", "Sn", "Sn", "Sn", "Sn"], "positions_angstrom": [[-5.499, -5.445, 5.5], [-5.499, -0.466, 5.5], [-5.499, -10.423, 5.5], [-5.625, -7.455, 5.537], [-5.625, -2.476, 5.537], [-5.625, -12.433, 5.537], [-2.481, -7.356, 6.056], [-2.481, -2.378, 6.056], [-2.481, -12.335, 6.056], [-2.608, -5.739, 5.852], [-2.608, -0.76, 5.852], [-2.608, -10.718, 5.852], [-3.867, -8.244, 6.28], [-3.867, -3.265, 6.28], [-3.867, -13.222, 6.28], [-4.124, -10.002, 6.349], [-4.124, -5.024, 6.349], [-4.124, -0.045, 6.349], [-0.771, -5.037, 6.391], [-0.771, -0.059, 6.391], [-0.771, -10.016, 6.391], [-0.985, -7.933, 6.592], [-0.985, -2.954, 6.592], [-0.985, -12.912, 6.592], [-4.21, -5.403, 8.116], [-4.21, -0.424, 8.116], [-4.21, -10.381, 8.116], [-4.063, -7.519, 8.281], [-4.063, -2.541, 8.281], [-4.063, -12.498, 8.281], [-0.795, -7.452, 8.318], [-0.795, -2.474, 8.318], [-0.795, -12.431, 8.318], [-0.62, -5.734, 8.411], [-0.62, -0.756, 8.411], [-0.62, -10.713, 8.411], [-5.841, -8.23, 8.925], [-5.841, -3.252, 8.925], [-5.841, -13.209, 8.925], [-5.635, -9.957, 9.025], [-5.635, -4.978, 9.025], [-5.635, -14.935, 9.025], [-2.43, -5.038, 9.099], [-2.43, -0.06, 9.099], [-2.43, -10.017, 9.099], [-2.22, -7.914, 9.228], [-2.22, -2.935, 9.228], [-2.22, -12.893, 9.228], [-5.453, -5.419, 10.741], [-5.457, -0.44, 10.716], [-5.45, -10.393, 10.727], [-5.66, -7.521, 10.866], [-5.668, -2.561, 10.881], [-5.658, -12.487, 10.859], [-2.406, -7.467, 10.942], [-2.434, -2.482, 10.905], [-2.409, -12.436, 10.938], [-2.608, -5.743, 11.048], [-2.624, -0.751, 11.02], [-2.595, -10.709, 11.038], [-3.841, -8.222, 11.559], [-3.843, -3.248, 11.534], [-3.845, -13.192, 11.551], [-4.024, -9.951, 11.646], [-4.027, -4.972, 11.669], [-4.041, -14.922, 11.629], [-0.812, -5.03, 11.762], [-0.812, -0.04, 11.677], [-0.795, -10.027, 11.772], [-0.985, -7.911, 11.898], [-1.034, -2.929, 11.813], [-0.986, -12.872, 11.894], [-4.206, -5.42, 13.393], [-4.233, -0.442, 13.317], [-4.216, -10.423, 13.329], [-4.036, -7.51, 13.525], [-4.011, -2.537, 13.49], [-4.065, -12.527, 13.531], [-0.852, -7.482, 13.616], [-0.847, -2.481, 13.497], [-0.849, -12.483, 13.626], [-0.647, -5.747, 13.741], [-0.656, -0.745, 13.588], [-0.605, -10.749, 13.745], [-5.846, -8.241, 14.277], [-5.837, -3.227, 13.966], [-5.864, -13.272, 14.294], [-5.605, -9.962, 14.264], [-5.666, -4.885, 14.2], [-5.668, -15.0, 14.206], [-2.426, -4.949, 14.513], [-2.449, -15.006, 14.313], [-2.445, -10.058, 14.457], [-2.284, -7.961, 14.449], [-2.237, -2.872, 14.446], [-2.298, -12.925, 14.453], [-5.752, -13.26, 16.695], [-7.712, -10.39, 17.304], [-5.336, -16.406, 16.596], [-8.974, -19.658, 17.688], [-8.858, -22.582, 16.585], [-8.536, -17.004, 16.502], [-8.865, -13.116, 16.646], [-5.405, -19.537, 16.912], [-5.683, -22.588, 16.674], [-4.698, -25.401, 16.811], [-9.327, -13.514, 19.902], [-4.238, -10.756, 19.802], [-8.099, -16.36, 19.945], [-6.694, -19.626, 19.713], [-5.656, -22.432, 19.914], [-6.452, -12.797, 19.989], [-7.861, -24.512, 20.031], [-5.261, -15.558, 19.433], [-10.423, -18.237, 20.14], [-9.191, -21.82, 19.97], [-6.122, -13.534, 22.841], [-7.411, -10.546, 22.841], [-4.833, -16.521, 22.841], [-9.989, -19.508, 22.841], [-8.7, -22.495, 22.841], [-8.378, -15.774, 22.841], [-9.666, -12.787, 22.841], [-7.089, -18.761, 22.841], [-5.8, -21.748, 22.841], [-4.511, -24.736, 22.841], [-9.344, -13.534, 25.774], [-4.189, -10.546, 25.774], [-8.055, -16.521, 25.774], [-6.767, -19.508, 25.774], [-5.478, -22.495, 25.774], [-6.444, -12.787, 25.774], [-7.733, -24.736, 25.774], [-5.156, -15.774, 25.774], [-10.311, -18.761, 25.774], [-9.022, -21.749, 25.774]]}, "work_of_adhesion_is_capped": "The calculated work to part is larger than the metal's own work of cohesion, so the work of adhesion is the latter. The work to part is the interface's, and a margin of under about 0.1 J/m² doesn't settle which would break first.", "notes_on_the_results": {"warnings": ["The first layer's atoms have moved sideways against one another by 0.8 Å in rms, so that layer has turned or rearranged under the rest of the film, and the results are for that structure. In PET-MAD this placing takes 0.93 J/m² to part, against a median of 0.92 for all 16."]}, "run_times": ["search of a film's placings with PET-MAD (136 atoms): 80 s on 16 vCPUs (AMD EPYC).", "r²SCAN+rVV10 relaxation of a slab, 5 runs (40 to 136 atoms): 59 to 959 s each on 16 vCPUs (Intel Xeon).", "r²SCAN+rVV10 levels of a slab (136 atoms): 101 s on 16 vCPUs (Intel Xeon)."]}